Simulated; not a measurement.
{"formula": "BaBi2O4", "space_group": "R-3m", "property": "dielectric response", "method": {"name": "r²SCAN perturbation theory for the field, and r²SCAN+rVV10 finite displacements for the vibrations, at 0 K", "program": "dft", "known_error": "In our tests of r²SCAN on salts of Pb or Bi, without spin–orbit coupling, the static permittivity was typically 17% from the measured one and up to 68% (12 crystals), and no electronic permittivity under 10 was compared with a measurement."}, "notes": ["The indices and the reflectance, at normal incidence, hold well below the gap and above the vibrations, and the polarisability is by Clausius and Mossotti's relation. A single permittivity is a mean over directions, and the single index and the reflectance follow from the mean electronic permittivity. The principal indices are listed lowest first, and the birefringence is their spread.", "Tensors have x along a and y in the plane of a and b, and a Born tensor is that of the atom at its site's listed position, with a row for each direction of the field. An element's sites are numbered in the structure's order.", "The listed frequencies are harmonic, at Γ and transverse, with each degenerate set given once. Stability away from Γ wasn't calculated.", "The remaining notes are on the crystal's structure and ground state.", "Without spin–orbit coupling, a wide gap in r²SCAN+rVV10 of an oxide of Bi is typically within about 10% of the measured edge of absorption."], "structure": {"cell": {"a": 4.024, "c": 30.299}, "sites": [["Ba", "3a", 0, 0, 0], ["Bi", "6c", 0, 0, 0.2242], ["O", "6c", 0, 0, 0.1093], ["O", "6c", 0, 0, 0.2907]], "relaxed_in": "r²SCAN+rVV10", "starting_structure": "a calculated one from the Alexandria database"}, "values": {"static_permittivity": 11.6, "electronic_permittivity": 4.65, "ionic_permittivity": 6.93, "refractive_index": 2.16, "principal_refractive_indices": [2.009, 2.226, 2.226], "birefringence": 0.217, "reflectance_below_the_gap": 0.134, "electronic_polarisability_Å3_per_formula_unit": 18.6, "static_permittivity_tensor": [[12.4, 0, 0], [0, 12.4, 0], [0, 0, 9.96]], "electronic_permittivity_tensor": [[4.96, 0, 0], [0, 4.96, 0], [0, 0, 4.04]], "born_charges_e": [{"site": "Ba", "mean": 2.76, "tensor": [[2.65, 0, 0], [0, 2.65, 0], [0, 0, 2.98]]}, {"site": "Bi", "mean": 3.21, "tensor": [[3.38, 0, 0], [0, 3.38, 0], [0, 0, 2.85]]}, {"site": "O1", "mean": -2.48, "tensor": [[-3.11, 0, 0], [0, -3.11, 0], [0, 0, -1.24]]}, {"site": "O2", "mean": -2.1, "tensor": [[-1.6, 0, 0], [0, -1.6, 0], [0, 0, -3.11]]}], "infrared_active_frequencies_cm-1": [76, 116, 240, 251, 308, 603], "permittivity_that_each_adds": [0.06, 1.3, 0.27, 2.31, 2.59, 0.4], "other_optical_frequencies_cm-1": [40, 75, 226, 271, 305, 689], "highest_polar_longitudinal_frequency_cm-1": 691}, "ground_state": {"method": "r²SCAN+rVV10", "program": "dft", "energy_above_hull_meV_per_atom": 96, "magnetic_order": "none"}, "notes_on_the_results": {"notes": ["Of the 6.93 that the ions add to the mean permittivity, 2.59 comes from the vibration at 308 cm⁻¹ (kinetic energy 94% O), 2.31 from that at 251 cm⁻¹ (90% O) and 1.30 from that at 116 cm⁻¹ (68% Ba, 21% O and 11% Bi). The polar vibrations' mean frequency, weighted by what each adds and taken over inverse squares, is 203 cm⁻¹. That leaves out those under 116 cm⁻¹, which together add only 0.06.", "The lowest optical vibration's kinetic energy is 92% Bi, and the highest one's 94% O.", "The structure's symmetry forbids piezoelectricity.", "The remaining notes are on the crystal's structure and ground state.", "The crystal lies 96 meV per atom above another structure of this formula, one built by analogy with a form of SrBi₂O₄, in space group C2/m."]}, "run_times": {"this_property": ["r²SCAN+rVV10 finite-difference Γ-point phonons with their ground state (7 atoms, 121 k-points): 22 s on 16 vCPUs (AMD EPYC).", "r²SCAN DFPT permittivity and Born charges with their ground state (7 atoms, 121 k-points, further k-points of its own for the field's response): 19 s on 4 vCPUs (AMD EPYC).", "Together these used 7.1 vCPU-minutes."]}}